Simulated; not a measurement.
{"property": "core-level binding energies and their shifts (XPS)", "surface": "bare Cu(111)", "species": "tBuNH2 (tert-butylamine), adsorbed whole. Its N is bonded to 1 Cu of the surface.", "structure_from": "r²SCAN+rVV10 in our DFT code relaxed it, after a search with a learned potential. It's the lowest structure found in which the adsorbate stays whole, and its reactions, which may lead lower, weren't searched for. In that functional it lies at -1.10 eV from the clean slab and the free adsorbate.", "series": ["Core levels after adsorption of ammonia and the primary amines, RNH2, on bare Cu(111), changing the group R", "Core levels after adsorption of tBuNH2 on the close-packed faces of bare metals, changing the metal", "Core levels after adsorption of tBuNH2 on the metals, nitrides and oxides that meet in selective deposition, changing the surface"], "slab": "The slab was cut from the bulk crystal, with 4 atomic layers. The lowest 2 are held at the bulk's places. Here its cell has 64 Cu, 4 C, N and 11 H in all, on 0.88 nm², which makes 1.14 of the added species per nm².", "definition": "A binding energy is the energy that takes one electron out of that atom's core shell, with the other electrons relaxed and the nuclei held, as in the main line of an X-ray photoelectron spectrum (XPS). It counts from the Fermi level. For a shift from a gas, the clean face's work function is added. A shift is this line less the other, so that a positive one is a higher binding energy. Its initial-state part is the change in the depth of the shell's Kohn–Sham level without a hole, and its final-state part is the rest, which is negative where the hole is better screened. Satellites, multiplets and vibrations are left out.", "method": "Plane-wave PAW DFT in VASP 6.6.1, in r²SCAN, RPBE and PBEsol, all on that one structure, with a cutoff of 450 eV, real-space projectors, Gaussian smearing of 0.15 eV, a shifted 4×4 mesh, and the Coulomb kernel cut off across the vacuum. The PAW files are Cu, C, N_GW and H. Each energy is the difference of two self-consistent total energies, with and without the hole (ΔSCF). The hole is spherical and has no spin, and the rest of the core is frozen. The runs have no spin. The electron goes to the Fermi level. Our own classical correction, for a charge and its mirror image with the calculated dipole, takes out the repulsion of the hole's periodic images. Charges are Bader's, from critic2, and count the hole's own. They're only a rough guide to a shift, since a hole makes its atom's basin swell, and the border between two atoms of one element moves easily. So a species' gain of Bader electrons overstates what the hole draws from the slab, most of all where its atom is bonded to the surface. A bond here is a distance within about 0.4 Å of the sum of two covalent radii.", "scale": "The calculation gives only differences, so each functional is made to match one measured line of each element, which no shift depends on: N 1s at 405.52 eV in NH3 gas (as given by Jana and Herbert, 2023); C 1s at 290.84 eV in CH4 gas (as given by Wang and Chong, 2025); Cu 2p3/2 at 932.7 eV from the Fermi level in copper (as given by the X-Ray Data Booklet).", "known_errors": "Our lab check was on faces of metals, clean and with atoms or small molecules. r²SCAN missed 19 measured shifts of the substrate's own top atoms by 0.07 eV on average, or 20% of their mean size (RPBE by 0.06 eV and PBEsol by 0.06 eV), and by 0.1 at most, and had the right sign in 15 of the 15 of 0.2 eV or more. It missed 34 binding energies by 0.20 eV on average, or 0.05% (RPBE by 0.26 eV and PBEsol by 0.27 eV), and by 0.7 at most. In a change of those from one species or surface to another it missed by 0.29 eV, or 23% of the changes' mean size. That met our own marks. It had no case like this one, with such a species on this sort of substrate, so these values' errors may be larger. On the molecules by which we chose the PAW files, r²SCAN's shifts differed on average from those of all-electron PySCF, whose whole core relaxes, by 0.04 eV for N (1%; 8 molecules; 0.02 eV in the final-state part alone), 0.05 eV for C (1%; 10 molecules; 0.03 eV in the final-state part alone) and 0.09 eV for Cu (16%; 3 molecules; 0.10 eV in the final-state part alone). In tests on Al, Cu or Ru, a line moved by 0.02 eV on average and 0.07 at most with the holes twice as far apart, at the same coverage (6 holes, in PBEsol); by 0.01 eV on average and 0.02 at most with a finer k-mesh (6 holes, in PBEsol); by 0.04 eV on average and 0.14 at most with a cutoff of 600 eV and exact projectors (6 holes, in r²SCAN). At the top of a tall species the holes' distance moved one by 0.11 eV. No thicker slab of a metal was tested. No shift of a surface species from a free molecule was checked against measurements, and such a one also has the error of the face's vacuum level. The lines are for this coverage, and include the field of the species in the other cells. In three PBEsol tests outside metals, a quarter of the coverage moved a line by 0.14 to 0.37 eV, or 14 to 27% of the species' change to the vacuum level. A line also depends on its structure: bonds 0.02 Å shorter moved one molecule's Hf 4f by 0.22 eV.", "substrate": {"about": "Its own lines are of a hole in a supercell of 64 atoms of the bulk crystal, at the slab's calculated lattice. The scales' crystals have lattices of their own, so even a pure metal's line can differ a little from the one that sets its scale.", "binding_energy_eV": {"Cu 2p3/2": {"r²SCAN": 932.8, "RPBE": 932.81, "PBEsol": 932.81}}, "clean_face's_work_function_eV": {"r²SCAN": 4.85, "RPBE": 4.61, "PBEsol": 4.92}, "work_function_with_the_species_in_r²SCAN_eV": 3.53}, "lines": [{"line": "N 1s", "atom": "N1", "which_is": "N in tBuNH2, bonded to 2 H and C, and to Cu of the surface", "atoms_like_it_with_itself": 1, "bond_lengths_ang": {"H": [1.02, 1.02], "C": [1.5], "surface Cu": [2.1]}, "height_over_the_clean_face's_outermost_heavy_atom_ang": 2.3, "binding_energy_eV": {"r²SCAN": 399.52, "RPBE": 399.54, "PBEsol": 399.5}, "shifts": [{"from": "free tBuNH2's N bonded to 2 H and C", "eV": {"r²SCAN": -0.16, "RPBE": -0.34, "PBEsol": -0.16}, "initial-state_part_in_r²SCAN_eV": 2.72, "final-state_part_in_r²SCAN_eV": -2.88}], "in_r²SCAN": {"bader_charge_without_and_with_the_hole_e": [-1.17, -1.26], "species'_gain_of_bader_electrons_with_the_hole": 0.44, "correction_for_the_hole's_images_already_included_eV": -0.05}}, {"line": "C 1s", "atom": "C2", "which_is": "C in tBuNH2, bonded to N and 3 C", "atoms_like_it_with_itself": 1, "bond_lengths_ang": {"N": [1.5], "C": [1.52, 1.52, 1.53]}, "height_over_the_clean_face's_outermost_heavy_atom_ang": 3.4, "doubt": "With a hole in every cell the work function is under 2 eV, so the species probably draws too many electrons. In one such test, putting the holes twice as far apart cut those by 30%, and the line by 0.11 eV.", "binding_energy_eV": {"r²SCAN": 286.53, "RPBE": 286.55, "PBEsol": 286.54}, "shifts": [{"from": "free tBuNH2's C bonded to N and 3 C", "eV": {"r²SCAN": -0.1, "RPBE": -0.27, "PBEsol": -0.15}, "initial-state_part_in_r²SCAN_eV": 1.79, "final-state_part_in_r²SCAN_eV": -1.89}], "in_r²SCAN": {"bader_charge_without_and_with_the_hole_e": [0.38, -0.72], "species'_gain_of_bader_electrons_with_the_hole": 0.36, "correction_for_the_hole's_images_already_included_eV": -0.17}}, {"line": "C 1s", "atom": "C3", "which_is": "C in tBuNH2, bonded to 3 H and C", "atoms_like_it_with_itself": 3, "bond_lengths_ang": {"H": [1.09, 1.09, 1.1], "C": [1.52]}, "height_over_the_clean_face's_outermost_heavy_atom_ang": 3.2, "doubt": "With a hole in every cell the work function is under 2 eV, so the species probably draws too many electrons. In one such test, putting the holes twice as far apart cut those by 30%, and the line by 0.11 eV.", "binding_energy_eV": {"r²SCAN": 284.9, "RPBE": 284.94, "PBEsol": 284.82}, "shifts": [{"from": "free tBuNH2's C bonded to 3 H and C", "eV": {"r²SCAN": -0.6, "RPBE": -0.78, "PBEsol": -0.65}, "initial-state_part_in_r²SCAN_eV": 1.45, "final-state_part_in_r²SCAN_eV": -2.05}], "in_r²SCAN": {"bader_charge_without_and_with_the_hole_e": [0.02, -1.11], "species'_gain_of_bader_electrons_with_the_hole": 0.35, "range_of_the_like_atoms'_initial-state_shifts_from_this_one_eV": [0.0, 0.21], "correction_for_the_hole's_images_already_included_eV": -0.13}}, {"line": "Cu 2p3/2", "atom": "Cu4", "which_is": "surface Cu bonded to 9 Cu, and to N of the species", "atoms_like_it_with_itself": 1, "bond_lengths_ang": {"Cu": "2.54 to 2.62", "species N": [2.1]}, "height_over_the_clean_face's_outermost_heavy_atom_ang": 0.2, "binding_energy_eV": {"r²SCAN": 932.51, "RPBE": 932.52, "PBEsol": 932.52}, "shifts": [{"from": "the substrate's own line", "eV": {"r²SCAN": -0.3, "RPBE": -0.29, "PBEsol": -0.29}, "initial-state_part_in_r²SCAN_eV": -0.22, "final-state_part_in_r²SCAN_eV": -0.08}], "in_r²SCAN": {"bader_charge_without_and_with_the_hole_e": [0.17, 0.67], "correction_for_the_hole's_images_already_included_eV": 0.0}}], "agreement_of_the_functionals": {"shifts_whose_sign_they_agree_on": 3, "shifts_whose_sign_they_disagree_on": 0, "other_shifts_within_0.1_eV_of_zero_in_one_or_more": 1, "their_mean_span": "0.14 eV, or 47% of the shifts' mean size"}, "clean_face's_top_atoms'_binding_energies_in_r²SCAN_eV": ["Cu bonded to 9 Cu, 0.0 Å deep: 932.48", "Cu bonded to 12 Cu, 2.0 Å deep: 932.77"], "structure": {"about": "In Å, with z along the outward normal. The atoms with lines are numbered, and the rest of the species and the slab's nearest atoms follow.", "cell_ang": [[10.07, 0.0, 0.0], [-5.035, 8.721, 0.0], [0.0, 0.0, 22.0]], "atoms": ["N1 0.00 0.00 0.00", "C2 0.88 -0.48 1.11", "C3 2.23 0.20 0.98", "Cu4 0.28 -0.15 -2.08", "C 1.02 -1.99 0.99", "C 0.23 -0.12 2.44", "H 2.74 -0.09 0.05", "H 2.13 1.29 0.98", "H 2.88 -0.08 1.81", "H 1.62 -2.38 1.82", "H 0.05 -2.49 1.00", "H 1.53 -2.26 0.06", "H 0.10 0.97 2.53", "H 0.84 -0.45 3.28", "H -0.76 -0.59 2.53", "H -0.92 -0.42 0.12", "H -0.15 1.00 0.12", "Cu 1.54 -2.34 -2.28", "Cu 2.81 -0.15 -2.29", "Cu 1.53 2.06 -2.29", "Cu -1.01 -2.34 -2.29", "Cu -1.00 2.06 -2.30", "Cu -2.28 -0.15 -2.30", "Cu 0.27 -1.58 -4.26", "Cu 1.51 0.57 -4.26", "Cu -0.97 0.57 -4.27", "Cu -0.99 -6.68 -2.27", "Cu 4.05 -2.33 -2.27", "Cu -2.25 4.21 -2.26", "Cu -4.77 -0.14 -2.26", "Cu 0.26 -4.51 -2.27"]}, "run_times": ["the ground state of a slab in VASP, in PBEsol and then RPBE and then r²SCAN (80 atoms): 2,455 s on 16 vCPUs (Intel Xeon).", "a core hole of a slab in VASP, in PBEsol and then RPBE and then r²SCAN, 4 runs (80 atoms): 1,503 to 2,535 s each on 16 vCPUs (AMD EPYC)."]}